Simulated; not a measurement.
{"formula": "Rb2PtNpO6", "space_group": "I4/mmm", "property": "Bader charges", "method": {"name": "r²SCAN, with Bader's analysis of the density", "program": "our DFT code", "known_error": "In our tests on over 100 crystals, our DFT code's and VASP's mean charges of an element differed by 0.01 e in the median, and by about 0.3 e at most, in perchlorates, where our DFT code's match a calculation with all the electrons."}, "notes": ["A Bader charge is not an oxidation state: in a salt it's usually smaller, and in an alloy it also counts how the atoms share the space.", "Our own script averages the atoms' charges, and gives any maximum of the density on a bond between two like atoms of a non-metal or metalloid to those atoms.", "Electrons between the atoms, as in an electride, count as an atom's unless the density has a maximum there.", "The values leave out spin–orbit coupling.", "The remaining notes are on the crystal's structure and ground state.", "A partly filled 5f shell has several states in r²SCAN, and a calculation can end in one that is up to 0.1 eV per atom above the lowest, with another gap and another ranking of the magnetic orders.", "The ground state's moments on neptunium are the spins alone, without the orbital moments that spin–orbit coupling brings. The real moments on neptunium, and their order, may be quite different, or they may vanish.", "r²SCAN puts the filled 5f levels of neptunium too high and the empty ones too low, which can close a gap, and then makes its magnetic order unreliable.", "Without a U, r²SCAN can turn an insulating oxide or halide with moments into a metal.", "The magnetic orders were compared without spin–orbit coupling, which is strong on Pt, and can change which is lowest.", "r²SCAN can give a metal moments that are too large, or that the real one lacks, and can choose the wrong order."], "caution": "The crystal's structure or ground state is in some doubt; see the notes after the results.", "values": {"mean_charges_e": {"Rb": 0.88, "Pt": 1.31, "Np": 2.87, "O": -0.99}, "mean_basin_volumes_Å3": {"Rb": 24.4, "Pt": 18.8, "Np": 13.6, "O": 14.6}}, "structure": {"cell": {"a": 5.739, "c": 10.24}, "sites": [["Rb", "4d", 0, 0.5, 0.25], ["Pt", "2a", 0, 0, 0], ["Np", "2b", 0, 0, 0.5], ["O", "4e", 0, 0, 0.3199], ["O", "8h", 0.2372, 0.2372, 0]], "relaxed_in": "r²SCAN", "starting_structure": "a calculated one from the Alexandria database"}, "ground_state": {"method": "r²SCAN", "program": "our DFT code", "energy_above_hull_meV_per_atom": 91, "magnetic_order": "ferrimagnetic"}, "notes_on_the_results": {"notes": ["The remaining notes are on the crystal's structure and ground state.", "A distortion to a lower symmetry strains the crystal by up to 0.3% and shifts atoms by up to 0.03 Å, which is averaged out in the structure that is given.", "Spin–orbit coupling takes the ground state's density of states at the Fermi level from 0.23 to 0.29 per eV per atom."]}, "run_times": {"this_property": ["Our DFT code, r²SCAN single point with Bader charges (10 atoms, 600 k-points, spin-polarised): 32 s on 16 vCPUs (Intel Xeon)."]}}